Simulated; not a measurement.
{"formula": "Sc3Au9Zn2", "space_group": "Immm", "property": "electric field gradients and quadrupole couplings", "method": {"name": "r²SCAN", "program": "dft", "known_error": "These runs use's own PAW data, which differ from the ground state's."}, "notes": ["The gradients are for atoms at rest. Vzz is the tensor's principal value of largest size. A coupling is the size of eQVzz/h, for the isotope's tabulated quadrupole moment Q (Stone, IAEA, INDC(NDS)-0833, 2021). A site's number counts its element's sites in the structure's order.", "Spin–orbit coupling is left out, which can move the gradients at and beside Au. In our tests it moved some heavy elements' by next to nothing, and Bi's in Bi₂Se₃ by over half."], "caution": "Some of these results are doubtful; see the notes after them.", "values": {"sites": {"Sc1": {"Vzz_1e21_V_per_m2": 2.99, "asymmetry": 0.53, "isotope": "45Sc", "quadrupole_coupling_size_MHz": 15.9, "highest_NQR_line_MHz": 3.31}, "Sc2": {"Vzz_1e21_V_per_m2": 2.17, "asymmetry": 0.71, "isotope": "45Sc", "quadrupole_coupling_size_MHz": 11.6, "highest_NQR_line_MHz": 2.34}, "Au1": {"Vzz_1e21_V_per_m2": 15.1, "asymmetry": 0.25, "Vzz_axis": "along a", "isotope": "197Au", "quadrupole_coupling_size_MHz": 199, "highest_NQR_line_MHz": 101}, "Au2": {"Vzz_1e21_V_per_m2": 10.2, "asymmetry": 0.33, "Vzz_axis": "along a", "isotope": "197Au", "quadrupole_coupling_size_MHz": 136, "highest_NQR_line_MHz": 68.9}, "Au3": {"Vzz_1e21_V_per_m2": -19.4, "asymmetry": 0.94, "Vzz_axis": "towards a neighbouring Au", "isotope": "197Au", "quadrupole_coupling_size_MHz": 256, "highest_NQR_line_MHz": 146}, "Zn": {"Vzz_1e21_V_per_m2": 1.69, "asymmetry": 0.61, "isotope": "67Zn", "quadrupole_coupling_size_MHz": 4.99, "highest_NQR_line_MHz": 1.41}}}, "structure": {"cell": {"a": 3.531, "b": 11.543, "c": 12.599}, "sites": [["Sc", "2a", 0, 0, 0], ["Sc", "4i", 0, 0, 0.2864], ["Au", "2d", 0.5, 0, 0.5], ["Au", "8l", 0, 0.3151, 0.1589], ["Au", "8l", 0, 0.3768, 0.3732], ["Zn", "4h", 0, 0.1831, 0.5]], "relaxed_in": "r²SCAN", "starting_structure": "a guess, made by putting other elements into a known structure and scaling its cell"}, "ground_state": {"method": "r²SCAN", "program": "dft", "energy_above_hull_meV_per_atom": 111, "magnetic_order": "none"}, "notes_on_the_results": {"notes": ["By Löwdin's projections in the DFT code, Au1's d orbitals hold 9.75 electrons, and dxy + dx²−y² − (dxz + dyz)/2 − dz² is −0.01, with z along the axis of Vzz; Au2's d orbitals hold 9.72 electrons, and dxy + dx²−y² − (dxz + dyz)/2 − dz² is 0.00, with z along the axis of Vzz; Au3's d orbitals hold 9.67 electrons, and dxy + dx²−y² − (dxz + dyz)/2 − dz² is 0.00, with z along the axis of Vzz. These counts move charge from anions to cations, so they compare only between sites with like neighbours, and to about 0.03 electron. A positive imbalance makes Vzz more positive, but uneven p orbitals, which aren't counted, often outweigh it.", "The gradient at Au1, Au2 and Au3 is less sure than the known error says. Those of linear gold(I) were 11 to 38% too small, and those of square-planar gold(III) up to 1.9 mm/s off, most of all where the measured one is near zero.", "At Sc1, Sc2 and Zn, a coarser mesh of k-points may change the gradient by up to a quarter, or by 0.04 × 10²¹ V/m² where it is small.", "Where the asymmetry is near 1, Vzz's sign and axis say little.", "The remaining notes are on the crystal's structure and ground state.", "The crystal's relaxation moved far from the starting structure."]}, "run_times": {"this_property": ["r²SCAN single point with electric field gradients (14 atoms, 768 k-points): 84 s on 4 vCPUs (Intel Xeon).", "r²SCAN single point with electric field gradients on a coarser k-mesh as a check (14 atoms, 375 k-points): 44 s on 4 vCPUs (Intel Xeon).", "r²SCAN single point (14 atoms, 375 k-points): 26 s on 16 vCPUs (Intel Xeon).", "Together these used 15 vCPU-minutes."]}}